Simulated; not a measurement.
{"series": "Responses to fields and strains: GaN with 4 X on cation sites, in a cell of 48 formula units, as a film at 0% strain", "what_changes": "the element X", "about": "These values are gathered from the members' own records, and the series may have further members that aren't given here. A pair of members is compared in the methods that have both. The methods disagree on it if two put it in opposite orders, each by more than any stated margin, and it's otherwise too close to tell if one is within that margin. Signs are counted likewise. A percentage is null where the mean size is within the margin. Agreement between methods doesn't show that they're right.", "quantities": [{"quantity": "the wurtzite phase's static permittivity along c", "methods_and_checks": ["DFT, for one domain at 0 K, from structures that the learned potential PET-MAD proposed. Each functional has its own relaxations. Against measurements, the static permittivity of stress-free cells in r²SCAN+rVV10 had errors of +0 to +1% (2 values) in GaN."], "members": [{"member": "Sc", "r²SCAN+rVV10": 11.1, "r²SCAN": 11.19, "PBEsol": 11.75, "LDA": 11.29}, {"member": "B", "r²SCAN+rVV10": 10.92, "r²SCAN": 11.04, "PBEsol": 11.44, "LDA": 10.93}, {"member": "Y", "r²SCAN+rVV10": 11.57, "r²SCAN": 11.67, "PBEsol": 12.26, "LDA": 11.78}, {"member": "Gd", "r²SCAN+rVV10": 11.61, "r²SCAN": 11.71, "PBEsol": 12.31, "LDA": 11.83}, {"member": "La", "r²SCAN+rVV10": 12.43, "r²SCAN": 12.54, "PBEsol": 13.23, "LDA": 12.72}, {"member": "Lu", "r²SCAN+rVV10": 11.11, "r²SCAN": 11.2, "PBEsol": 11.76, "LDA": 11.28}, {"member": "In", "r²SCAN+rVV10": 10.87, "r²SCAN": 10.97, "PBEsol": 11.57, "LDA": 11.05}], "agreement": {"margin": 0.05, "all methods": {"on_each_member's_sign": {"agree": 7, "disagree": 0}, "on_each_pair's_order": {"agree": 18, "disagree": 1, "too_close_to_tell": 2}}, "r²SCAN against r²SCAN+rVV10": {"on_each_member's_sign": {"agree": 7, "disagree": 0}, "on_each_pair's_order": {"agree": 18, "disagree": 0, "too_close_to_tell": 3}, "mean_difference": 0.101, "mean_absolute_difference_as_percent_of_the_mean_size": 0.9, "mean_absolute_difference_in_changes_between_members_as_percent_of_their_mean_size": 2.0}, "PBEsol against r²SCAN+rVV10": {"on_each_member's_sign": {"agree": 7, "disagree": 0}, "on_each_pair's_order": {"agree": 18, "disagree": 0, "too_close_to_tell": 3}, "mean_difference": 0.673, "mean_absolute_difference_as_percent_of_the_mean_size": 5.9, "mean_absolute_difference_in_changes_between_members_as_percent_of_their_mean_size": 15.2}, "LDA against r²SCAN+rVV10": {"on_each_member's_sign": {"agree": 7, "disagree": 0}, "on_each_pair's_order": {"agree": 18, "disagree": 0, "too_close_to_tell": 3}, "mean_difference": 0.181, "mean_absolute_difference_as_percent_of_the_mean_size": 1.6, "mean_absolute_difference_in_changes_between_members_as_percent_of_their_mean_size": 14.9}}}, {"quantity": "the wurtzite phase's e33, in C/m²", "methods_and_checks": ["DFT, for one domain at 0 K, from structures that the learned potential PET-MAD proposed. Each functional has its own relaxations. This quantity wasn't checked against measurements in GaN."], "members": [{"member": "Sc", "r²SCAN+rVV10": 0.99, "r²SCAN": 0.92, "PBEsol": 0.95, "LDA": 1.02}, {"member": "B", "r²SCAN+rVV10": 0.6, "r²SCAN": 0.51, "PBEsol": 0.62, "LDA": 0.69}, {"member": "Y", "r²SCAN+rVV10": 1.13, "r²SCAN": 1.06, "PBEsol": 1.1, "LDA": 1.18}, {"member": "Gd", "r²SCAN+rVV10": 1.04, "r²SCAN": 0.98, "PBEsol": 1.02, "LDA": 1.09}, {"member": "La", "r²SCAN+rVV10": 0.92, "r²SCAN": 0.86, "PBEsol": 0.93, "LDA": 0.99}, {"member": "Lu", "r²SCAN+rVV10": 1.03, "r²SCAN": 0.97, "PBEsol": 0.98, "LDA": 1.05}, {"member": "In", "r²SCAN+rVV10": 0.85, "r²SCAN": 0.78, "PBEsol": 0.79, "LDA": 0.86}], "agreement": {"margin": 0.015, "all methods": {"on_each_member's_sign": {"agree": 7, "disagree": 0}, "on_each_pair's_order": {"agree": 20, "disagree": 0, "too_close_to_tell": 1}}, "r²SCAN against r²SCAN+rVV10": {"on_each_member's_sign": {"agree": 7, "disagree": 0}, "on_each_pair's_order": {"agree": 20, "disagree": 0, "too_close_to_tell": 1}, "mean_difference": -0.0686, "mean_absolute_difference_as_percent_of_the_mean_size": 7.3, "mean_absolute_difference_in_changes_between_members_as_percent_of_their_mean_size": 5.8}, "PBEsol against r²SCAN+rVV10": {"on_each_member's_sign": {"agree": 7, "disagree": 0}, "on_each_pair's_order": {"agree": 20, "disagree": 0, "too_close_to_tell": 1}, "mean_difference": -0.0243, "mean_absolute_difference_as_percent_of_the_mean_size": 3.5, "mean_absolute_difference_in_changes_between_members_as_percent_of_their_mean_size": 18.3}, "LDA against r²SCAN+rVV10": {"on_each_member's_sign": {"agree": 7, "disagree": 0}, "on_each_pair's_order": {"agree": 20, "disagree": 0, "too_close_to_tell": 1}, "mean_difference": 0.0457, "mean_absolute_difference_as_percent_of_the_mean_size": 4.9, "mean_absolute_difference_in_changes_between_members_as_percent_of_their_mean_size": 17.3}}}, {"quantity": "the wurtzite phase's d33 with its plane clamped, in pm/V", "methods_and_checks": ["DFT, for one domain at 0 K, from structures that the learned potential PET-MAD proposed. Each functional has its own relaxations. This quantity wasn't checked against measurements in GaN."], "members": [{"member": "Sc", "r²SCAN+rVV10": 2.8, "r²SCAN": 2.64, "PBEsol": 2.83, "LDA": 2.85}, {"member": "B", "r²SCAN+rVV10": 1.43, "r²SCAN": 1.25, "PBEsol": 1.55, "LDA": 1.61}, {"member": "Y", "r²SCAN+rVV10": 3.39, "r²SCAN": 3.23, "PBEsol": 3.51, "LDA": 3.52}, {"member": "Gd", "r²SCAN+rVV10": 3.11, "r²SCAN": 2.94, "PBEsol": 3.24, "LDA": 3.24}, {"member": "La", "r²SCAN+rVV10": 2.73, "r²SCAN": 2.57, "PBEsol": 2.93, "LDA": 2.92}, {"member": "Lu", "r²SCAN+rVV10": 3.03, "r²SCAN": 2.85, "PBEsol": 3.04, "LDA": 3.03}, {"member": "In", "r²SCAN+rVV10": 2.21, "r²SCAN": 2.06, "PBEsol": 2.19, "LDA": 2.21}], "agreement": {"margin": 0.05, "all methods": {"on_each_member's_sign": {"agree": 7, "disagree": 0}, "on_each_pair's_order": {"agree": 20, "disagree": 1}}, "r²SCAN against r²SCAN+rVV10": {"on_each_member's_sign": {"agree": 7, "disagree": 0}, "on_each_pair's_order": {"agree": 21, "disagree": 0}, "mean_difference": -0.166, "mean_absolute_difference_as_percent_of_the_mean_size": 6.2, "mean_absolute_difference_in_changes_between_members_as_percent_of_their_mean_size": 1.8}, "PBEsol against r²SCAN+rVV10": {"on_each_member's_sign": {"agree": 7, "disagree": 0}, "on_each_pair's_order": {"agree": 20, "disagree": 1}, "mean_difference": 0.0843, "mean_absolute_difference_as_percent_of_the_mean_size": 3.4, "mean_absolute_difference_in_changes_between_members_as_percent_of_their_mean_size": 12.4}, "LDA against r²SCAN+rVV10": {"on_each_member's_sign": {"agree": 7, "disagree": 0}, "on_each_pair's_order": {"agree": 20, "disagree": 1}, "mean_difference": 0.0971, "mean_absolute_difference_as_percent_of_the_mean_size": 3.6, "mean_absolute_difference_in_changes_between_members_as_percent_of_their_mean_size": 12.7}}}, {"quantity": "the wurtzite phase's thickness coupling kt², in %", "methods_and_checks": ["DFT, for one domain at 0 K, from structures that the learned potential PET-MAD proposed. Each functional has its own relaxations. This quantity wasn't checked against measurements in GaN."], "members": [{"member": "Sc", "r²SCAN+rVV10": 2.7, "r²SCAN": 2.4, "PBEsol": 2.5, "LDA": 2.8}, {"member": "B", "r²SCAN+rVV10": 0.9, "r²SCAN": 0.7, "PBEsol": 0.9, "LDA": 1.1}, {"member": "Y", "r²SCAN+rVV10": 3.6, "r²SCAN": 3.2, "PBEsol": 3.4, "LDA": 3.8}, {"member": "Gd", "r²SCAN+rVV10": 3.1, "r²SCAN": 2.7, "PBEsol": 3.0, "LDA": 3.3}, {"member": "La", "r²SCAN+rVV10": 2.2, "r²SCAN": 1.9, "PBEsol": 2.3, "LDA": 2.5}, {"member": "Lu", "r²SCAN+rVV10": 3.1, "r²SCAN": 2.7, "PBEsol": 2.8, "LDA": 3.1}, {"member": "In", "r²SCAN+rVV10": 1.9, "r²SCAN": 1.6, "PBEsol": 1.7, "LDA": 1.9}], "agreement": {"margin": 0.15, "all methods": {"on_each_member's_sign": {"agree": 7, "disagree": 0}, "on_each_pair's_order": {"agree": 20, "disagree": 0, "too_close_to_tell": 1}}, "r²SCAN against r²SCAN+rVV10": {"on_each_member's_sign": {"agree": 7, "disagree": 0}, "on_each_pair's_order": {"agree": 20, "disagree": 0, "too_close_to_tell": 1}, "mean_difference": -0.329, "mean_absolute_difference_as_percent_of_the_mean_size": 13.1, "mean_absolute_difference_in_changes_between_members_as_percent_of_their_mean_size": 7.9}, "PBEsol against r²SCAN+rVV10": {"on_each_member's_sign": {"agree": 7, "disagree": 0}, "on_each_pair's_order": {"agree": 20, "disagree": 0, "too_close_to_tell": 1}, "mean_difference": -0.129, "mean_absolute_difference_as_percent_of_the_mean_size": 6.3, "mean_absolute_difference_in_changes_between_members_as_percent_of_their_mean_size": 14.9}, "LDA against r²SCAN+rVV10": {"on_each_member's_sign": {"agree": 7, "disagree": 0}, "on_each_pair's_order": {"agree": 20, "disagree": 0, "too_close_to_tell": 1}, "mean_difference": 0.143, "mean_absolute_difference_as_percent_of_the_mean_size": 5.7, "mean_absolute_difference_in_changes_between_members_as_percent_of_their_mean_size": 12.3}}}, {"quantity": "the wurtzite phase's C33, in GPa", "methods_and_checks": ["DFT, for one domain at 0 K, from structures that the learned potential PET-MAD proposed. Each functional has its own relaxations. Against measurements, the stiffness of stress-free cells in r²SCAN+rVV10 had errors of −2 to +5% (5 values) in GaN."], "members": [{"member": "Sc", "r²SCAN+rVV10": 353.0, "r²SCAN": 350.0, "PBEsol": 335.0, "LDA": 357.0}, {"member": "B", "r²SCAN+rVV10": 417.0, "r²SCAN": 410.0, "PBEsol": 397.0, "LDA": 426.0}, {"member": "Y", "r²SCAN+rVV10": 333.0, "r²SCAN": 329.0, "PBEsol": 313.0, "LDA": 334.0}, {"member": "Gd", "r²SCAN+rVV10": 336.0, "r²SCAN": 332.0, "PBEsol": 316.0, "LDA": 338.0}, {"member": "La", "r²SCAN+rVV10": 337.0, "r²SCAN": 333.0, "PBEsol": 316.0, "LDA": 339.0}, {"member": "Lu", "r²SCAN+rVV10": 342.0, "r²SCAN": 339.0, "PBEsol": 324.0, "LDA": 346.0}, {"member": "In", "r²SCAN+rVV10": 382.0, "r²SCAN": 377.0, "PBEsol": 362.0, "LDA": 388.0}], "agreement": {"margin": 1.5, "all methods": {"on_each_member's_sign": {"agree": 7, "disagree": 0}, "on_each_pair's_order": {"agree": 20, "disagree": 0, "too_close_to_tell": 1}}, "r²SCAN against r²SCAN+rVV10": {"on_each_member's_sign": {"agree": 7, "disagree": 0}, "on_each_pair's_order": {"agree": 20, "disagree": 0, "too_close_to_tell": 1}, "mean_difference": -4.29, "mean_absolute_difference_as_percent_of_the_mean_size": 1.2, "mean_absolute_difference_in_changes_between_members_as_percent_of_their_mean_size": 4.4}, "PBEsol against r²SCAN+rVV10": {"on_each_member's_sign": {"agree": 7, "disagree": 0}, "on_each_pair's_order": {"agree": 20, "disagree": 0, "too_close_to_tell": 1}, "mean_difference": -19.6, "mean_absolute_difference_as_percent_of_the_mean_size": 5.5, "mean_absolute_difference_in_changes_between_members_as_percent_of_their_mean_size": 3.6}, "LDA against r²SCAN+rVV10": {"on_each_member's_sign": {"agree": 7, "disagree": 0}, "on_each_pair's_order": {"agree": 20, "disagree": 0, "too_close_to_tell": 1}, "mean_difference": 4.0, "mean_absolute_difference_as_percent_of_the_mean_size": 1.1, "mean_absolute_difference_in_changes_between_members_as_percent_of_their_mean_size": 9.4}}}]}